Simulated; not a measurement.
{"formula": "Fe2O(BO3)", "space_group": "P2_1/c", "property": "a calculation that gave no result", "of": {"calculation": "a slab", "settings": {"faces": 3, "most_electrons": 3000, "hybrid_electrons": 1200, "states": true, "thickness": 12, "hybrid": true}, "face": "(0 0 1)", "cut": "2 of 3"}, "method": {"name": "a slab, for the crystal as relaxed in r²SCAN+U (U = 2.5 eV on Fe)", "program": "dft"}, "notes": ["Those differ slightly, which adds to the error of any difference between the runs, and can by itself fail a check.", "The remaining notes are on the crystal's structure and ground state.", "In our tests on oxides, the gap in r²SCAN with a U missed measured ones by 0.5 eV on average, and was about as often too wide as too narrow.", "r²SCAN+U can choose the wrong magnetic order, or give one to a crystal that really has none.", "With a U, an order of the d orbitals can distort a crystal far more than it really does."], "caution": "The crystal's structure or ground state is in some doubt; see the notes after the results.", "structure": {"cell": {"a": 3.13, "b": 9.356, "c": 10.026, "beta": 108.17}, "sites": [["Fe", "4e", 0.0502, 0.1027, 0.3118], ["Fe", "4e", 0.3216, 0.6177, 0.5659], ["B", "4e", 0.36, 0.1672, 0.6297], ["O", "4e", 0.1341, 0.5041, 0.3869], ["O", "4e", 0.2413, 0.2432, 0.5041], ["O", "4e", 0.3695, 0.0233, 0.6294], ["O", "4e", 0.4715, 0.2414, 0.7568]], "relaxed_in": "r²SCAN+U (U = 2.5 eV on Fe)", "starting_structure": "a calculated one from the Materials Project"}, "ground_state": {"method": "r²SCAN+U", "program": "dft", "energy_above_hull_meV_per_atom": 25, "magnetic_order": "antiferromagnetic"}, "notes_on_the_results": {"notes": ["The slab of (0 0 1) gave no values. A run needed more time or memory than it was given.", "The remaining notes are on the crystal's structure and ground state.", "The crystal's relaxation began in space group Pnma with 28 atoms in the primitive cell, and didn't keep that symmetry.", "The crystal lies 25 meV per atom above another structure of this formula, one from the Materials Project in space group P2_1/c too but with its atoms arranged differently.", "In rougher runs, whose k-points may differ, another magnetic order lies only 1.4 meV per Fe above the one that is given, and has a gap in r²SCAN+U that is about 0.6 eV narrower."]}, "run_times": {"this_calculation": ["The learned potential PET-OMat, first guess at the structure, which DFT may not use (56 atoms): 16 s on 4 vCPUs (Intel Xeon).", "The learned potential PET-OMat, screening and relaxations of candidate slabs, 6 runs: from 7 s (at most 96 atoms) to 14 min (at most 200 atoms, 8 faces) on 16 vCPUs, summing to 27 min.", "r²SCAN+U relaxation in a fixed cell, 10 runs (spin-polarised): from 5.9 min (56 atoms, 54 k-points, 6 steps) to 75 min (168 atoms, 12 k-points, cell with vacuum, 14 steps) on 16 vCPUs (Intel Xeon), summing to 5.0 h.", "r²SCAN+U single point, 12 runs (spin-polarised): from 23 s (56 atoms, 60 k-points) to 54 min (168 atoms, 15 k-points, cell with vacuum) on 16 vCPUs, summing to 2.2 h.", "r²SCAN+U single point with band energies, 4 runs (spin-polarised): from 18 s (56 atoms, 16 k-points, bands at 1 k-point) to 21 min (168 atoms, 15 k-points, bands at 17 k-points, cell with vacuum) on 16 vCPUs (Intel Xeon), summing to 36 min.", "r²SCAN+U relaxation in a fixed cell, with its SCF unconverged, 2 runs (112 atoms, 12 k-points, spin-polarised, cell with vacuum): 2.0 to 3.4 h each on 16 vCPUs (Intel Xeon).", "r²SCAN+U relaxation in a fixed cell, out of memory (112 atoms, 12 k-points, spin-polarised, cell with vacuum): 6 s on 32 vCPUs (AMD EPYC).", "HSE06 single point with band energies (56 atoms, 16 k-points, bands at 4 k-points, spin-polarised): 2.1 min on 32 vCPUs (AMD EPYC).", "PBEsol+U single point, 2 runs (56 atoms, 6 k-points, spin-polarised): 12 to 17 s each on 4 vCPUs (AMD EPYC).", "PBEsol+U search for the lowest filling of the orbitals (56 atoms, 6 k-points, spin-polarised, light settings): 2.5 min on 16 vCPUs (AMD EPYC).", "HSE06 single point with band energies (56 atoms, 16 k-points, bands at 4 k-points, spin-polarised): 16 min on 32 vCPUs (AMD EPYC).", "Together these used 228 vCPU-hours."]}}